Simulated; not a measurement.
{"layers_of": "CN", "formula": "CN", "series": "Only the coverage changes.", "face": "Mo(111)", "about": "Part of a network of reactions for the thermal atomic layer deposition of Mo on itself. The slab was cut from the crystal at rev-vdW-DF2's lattice (a = 3.149 Å), and is 9.7 Å thick, with its lowest 50% of atoms held. In rev-vdW-DF2 its surface energy is 8% above that of the lowest face that was tried, (110). In rev-vdW-DF2's tests of this slab with Cl, CO and an adatom, a finer k-mesh than the energies' moved an energy of adsorption by up to 0.03 eV (1.5%), a wider cell (where the site was the same) by 0.010 eV (0.6%), and more held layers by 0.06 eV (3.7%), where the percentages are of those energies' mean size.", "method": "Plane-wave PAW DFT in our DFT code. rev-vdW-DF2 made the structures and vibrations, from starts that learned potentials proposed, and r²SCAN+rVV10, optB88-vdW and RPBE are single points on those structures. optB88-vdW is close kin to rev-vdW-DF2, so their agreement shows little. RPBE has no dispersion, so it binds large fragments too weakly, to the slab and to each other. A star marks what is adsorbed. Energies are electronic, with no zero-point energy unless they say so. PET-MAD ran with D3 dispersion. The slab is Mo84, with its lowest 42 atoms held, in a cell of 1.20 nm² by 27.5 Å, with a dipole correction. Its k-mesh is 2×2 shifted for structures and 3×3 shifted for energies, which are extrapolated from a Gaussian smearing of 0.2 eV. Each energy had a search for lower electronic states. rev-vdW-DF2's also tested for a magnet, and the other methods have spin only where it found one. Each layer is the lowest that was found with every copy whole and touching the slab, and with no atom of the slab over about 1.8 Å from its site. It has to repeat with the cell, so an order that doesn't fit is missed. Copies may not come within bonding distance, of about 1.25 single bonds, except by metal, Si or B atoms, or as bare P. Nothing here tests a layer against breaking up, or against a compound of the film.", "known_errors": ["Against 9 binding energies of H, O and small molecules on Ru, Rh and Ir, derived from measurements, the mean absolute error was 0.33 eV (29% of the mean size) in rev-vdW-DF2, 0.49 (43%) in r²SCAN+rVV10, 0.33 (29%) in optB88-vdW and 0.29 (25%) in RPBE. In rev-vdW-DF2, all of them were too strong. RPBE's error is mostly that of NH₃ and two alkanes, which it binds too weakly or not at all. In rev-vdW-DF2, 7 differences between them of over 0.2 eV (0.61 on average) were 25% off, and 100% had the right sign. So rev-vdW-DF2 missed our pass mark (0.2 eV and 25%, with differences under 50% off and 85% right in sign). Trends between faces are barely tested. No measured case had a halogen, a precursor or a large ligand, or was on Mo or a compound.", "Against the 7 densest layers seen in vacuum on Ru and Rh, the mean absolute error was 0.10 of a layer (17% of the mean size) in rev-vdW-DF2, 0.14 (23%) in r²SCAN+rVV10, 0.10 (17%) in optB88-vdW and 0.08 (14%) in RPBE. Ours end where one more molecule binds by under 30 kT, partly at assumed temperatures, and Cl's and Br's were 56% and 31% too dense in rev-vdW-DF2, though slow sticking may limit the measured ones. Against 2 measured falls of binding with coverage on Ru, the mean absolute error was 0.18 eV (41% of the mean size) in rev-vdW-DF2, 0.15 (34%) in r²SCAN+rVV10, 0.18 (40%) in optB88-vdW and 0.07 (16%) in RPBE. So rev-vdW-DF2 met our pass mark (20% in the layers, and 0.2 eV and 50% in the falls). No measured case was of a large ligand, or on Mo or a compound.", "For 42 random fragments and faces, a search twice as long from another seed differed by 0.010 eV a copy on average over 216 counts (4% of their mean change with coverage), and 0.24 at worst, where no atom of the slab had moved by over 0.8 Å. Where one had, it was 0.037 eV a copy on average over 69 counts (11% of their mean change with coverage), and 0.23 at worst.", "In 54 random cases with no spin in the narrower cells, VASP's r²SCAN+rVV10 gave the changes in a copy's mean energy with coverage within 0.011 eV of this program's on average (2.4% of their mean size), and 0.05 eV at worst."], "search": "At each count the learned potential PET-MAD began 64 to 128 relaxations, of ordered and random arrangements and of changes to the lowest. Another learned potential also ranked the lowest, with short anneals. DFT relaxed up to 4 of each count, and a lower one may exist.", "reaction": "CH4(g) + NH3(g) → CN* + 3.5 H2(g)", "how_to_read": "A further copy's energy is the mean for those added since the row before. Structures have z from the clean slab's highest atom. Only the last listed copy vibrates, with everything else still, and it needn't be a typical one.", "clean_face_in_rev-vdW-DF2": {"sides_Å": [[11.78, 0.0], [-5.89, 10.2]], "repeats_of_its_smallest_cell": 7, "work_function_eV": 4.27, "highest_atoms_Å": "Mo 2.52 6.31 -1.44; Mo 5.88 3.40 -1.44; Mo 9.25 0.48 -1.44; Mo -1.69 4.86 -1.44; Mo 1.68 1.94 -1.44; Mo -0.85 9.23 -1.44; Mo 6.72 7.77 -1.44; Mo -0.01 6.80 -0.72; Mo 3.36 3.88 -0.72; Mo 6.73 0.97 -0.72; Mo 7.57 5.34 -0.72; Mo -0.85 2.43 -0.72; Mo -3.37 9.71 -0.72; Mo 4.20 8.26 -0.72; Mo 1.67 8.74 0.00; Mo 5.04 5.83 0.00; Mo 8.41 2.91 0.00; Mo -2.53 7.28 0.00; Mo 0.83 4.37 0.00; Mo 4.20 1.45 0.00; Mo -0.01 0.00 0.00"}, "layers": [{"copies": 1, "per_nm²": 0.8, "each_further_copy_eV": {"rev-vdW-DF2": 0.59, "r²SCAN+rVV10": 0.76, "optB88-vdW": 0.65, "RPBE": 1.39, "range": "0.80 eV, 94% of their mean size (0.17 eV without RPBE)", "signs": "agree"}, "in_rev-vdW-DF2": {"copies_by_their_bonds": {"C to 4 Mo; N to 4 Mo": 1}, "bonds_to_the_slab_Å": {"C–Mo": "2.16 to 2.33", "N–Mo": "2.20 to 2.29"}, "mean_bader_charge_e": -1.61, "work_function_eV": 4.31, "largest_move_of_a_slab_atom_Å": 0.15, "the_last_copy's_wavenumbers_cm-1": "304 312 356 387 470 1049", "structure_Å": "C 7.16 8.37 0.53; N 6.96 7.02 0.54"}}, {"copies": 4, "per_nm²": 3.3, "each_further_copy_eV": {"rev-vdW-DF2": 0.41, "r²SCAN+rVV10": 0.59, "optB88-vdW": 0.47, "RPBE": 1.24, "range": "0.83 eV, 123% of their mean size (0.18 eV without RPBE)", "signs": "agree"}, "mean_of_all_copies_eV": {"rev-vdW-DF2": 0.46, "r²SCAN+rVV10": 0.63, "optB88-vdW": 0.51, "RPBE": 1.28}, "in_rev-vdW-DF2": {"copies_by_their_bonds": {"C to 4 Mo; N to 4 Mo": 4}, "bonds_to_the_slab_Å": {"C–Mo": "2.13 to 2.42", "N–Mo": "2.14 to 2.46"}, "to_the_nearest_other_copy_Å": "3.39 to 3.92", "mean_bader_charge_e": -1.66, "work_function_eV": 4.42, "largest_move_of_a_slab_atom_Å": 0.26, "the_last_copy's_wavenumbers_cm-1": "295 341 370 393 480 1017", "structure_Å": "C 2.58 5.64 0.51; N 3.00 6.95 0.50; C -0.25 9.66 0.51; N -1.61 9.37 0.49; C 6.34 3.90 0.51; N 5.10 3.35 0.54; C -2.29 5.16 0.52; N -1.37 4.14 0.51"}}, {"copies": 7, "per_nm²": 5.8, "each_further_copy_eV": {"rev-vdW-DF2": 0.98, "r²SCAN+rVV10": 1.19, "optB88-vdW": 1.03, "RPBE": 1.78, "range": "0.80 eV, 64% of their mean size (0.21 eV without RPBE)", "signs": "agree"}, "mean_of_all_copies_eV": {"rev-vdW-DF2": 0.68, "r²SCAN+rVV10": 0.87, "optB88-vdW": 0.74, "RPBE": 1.49}, "in_rev-vdW-DF2": {"copies_by_their_bonds": {"C to 4 Mo; N to 4 Mo": 7}, "bonds_to_the_slab_Å": {"C–Mo": "2.18 to 2.35", "N–Mo": "2.15 to 2.61"}, "to_the_nearest_other_copy_Å": "3.07 to 3.12", "mean_bader_charge_e": -1.58, "work_function_eV": 4.59, "largest_move_of_a_slab_atom_Å": 0.26, "the_last_copy's_wavenumbers_cm-1": "271 342 367 423 462 1154", "structure_Å": "C 7.01 7.03 0.54; N 7.41 8.33 0.58; C 3.03 6.92 0.55; N 2.94 5.57 0.59; C -1.44 4.10 0.55; N -1.11 5.41 0.57; C 2.20 2.54 0.53; N 2.00 1.18 0.55; C 6.18 2.60 0.54; N 6.60 3.89 0.57; C -0.58 8.44 0.56; N -0.20 9.73 0.59; C 9.77 1.08 0.55; N 9.69 -0.26 0.62"}}, {"copies": 9, "per_nm²": 7.5, "each_further_copy_eV": {"rev-vdW-DF2": 1.33, "r²SCAN+rVV10": 1.53, "optB88-vdW": 1.22, "RPBE": 2.09, "range": "0.87 eV, 56% of their mean size (0.31 eV without RPBE)", "signs": "agree"}, "mean_of_all_copies_eV": {"rev-vdW-DF2": 0.82, "r²SCAN+rVV10": 1.02, "optB88-vdW": 0.84, "RPBE": 1.63}, "in_rev-vdW-DF2": {"copies_by_their_bonds": {"C to 4 Mo; N to 4 Mo": 3, "C to 3 Mo; N to 3 Mo": 2, "C to 2 Mo; N to 3 Mo": 2, "C to 2 Mo; N to 2 Mo": 1, "C to 4 Mo; N to 3 Mo": 1}, "bonds_to_the_slab_Å": {"C–Mo": "1.97 to 2.50", "N–Mo": "2.02 to 2.38"}, "to_the_nearest_other_copy_Å": "2.66 to 3.11", "mean_bader_charge_e": -1.39, "work_function_eV": 4.89, "largest_move_of_a_slab_atom_Å": 0.61, "the_last_copy_is_bonded": "C to 4 Mo; N to 3 Mo", "the_last_copy's_wavenumbers_cm-1": "278 330 386 480 541 1300", "structure_Å": "C 5.46 8.65 1.21; N 5.11 7.47 1.36; C 2.18 6.78 0.57; N 2.42 5.49 0.63; C 2.21 2.49 0.48; N 0.91 2.10 0.53; C -0.47 9.90 0.48; N -0.48 8.54 0.60; C -1.08 5.47 0.55; N -1.52 4.18 0.58; C -3.12 8.97 1.22; N -3.56 10.15 1.30; C 6.24 2.83 0.57; N 5.22 3.73 0.55; C 8.14 6.10 1.20; N 7.32 5.15 1.33; C 9.05 1.38 0.42; N 8.43 0.23 0.59"}}, {"copies": 11, "per_nm²": 9.2, "each_further_copy_eV": {"rev-vdW-DF2": 2.62, "r²SCAN+rVV10": 3.01, "optB88-vdW": 2.5, "RPBE": 3.15, "range": "0.65 eV, 23% of their mean size (0.51 eV without RPBE)", "signs": "agree"}, "mean_of_all_copies_eV": {"rev-vdW-DF2": 1.15, "r²SCAN+rVV10": 1.38, "optB88-vdW": 1.14, "RPBE": 1.9}, "in_rev-vdW-DF2": {"copies_by_their_bonds": {"C to 4 Mo; N to 4 Mo": 5, "C to 4 Mo; N to 3 Mo": 2, "C to 2 Mo; N to 2 Mo": 2, "C to 1 Mo": 1, "C to 3 Mo; N to 1 Mo": 1}, "bonds_to_the_slab_Å": {"C–Mo": "1.98 to 2.63", "N–Mo": "2.05 to 2.47"}, "to_the_nearest_other_copy_Å": "2.42 to 2.89", "mean_bader_charge_e": -1.28, "work_function_eV": 5.94, "largest_move_of_a_slab_atom_Å": 0.79, "the_last_copy_is_bonded": "C to 4 Mo; N to 3 Mo", "the_last_copy's_wavenumbers_cm-1": "341 365 407 481 529 1165", "structure_Å": "C 2.88 7.01 0.54; N 1.72 6.33 0.53; C -1.23 5.49 0.49; N -1.31 4.15 0.56; C 8.29 5.70 1.34; N 7.97 4.53 1.46; C -0.48 8.54 0.52; N -1.58 9.32 0.65; C 3.87 1.62 2.74; N 3.67 1.82 3.88; C 2.96 4.38 1.38; N 3.83 4.90 2.04; C 5.28 2.83 0.18; N 5.60 4.16 0.14; C 5.98 7.80 0.58; N 7.25 8.29 0.58; C 7.46 1.51 1.29; N 6.71 0.51 1.37; C 9.83 1.02 0.57; N 9.37 -0.25 0.56; C 2.06 1.33 0.56; N 1.10 2.26 0.60"}}, {"copies": 14, "per_nm²": 11.6, "mean_of_all_copies_eV": {"rev-vdW-DF2": 1.58, "r²SCAN+rVV10": 1.84, "optB88-vdW": 1.53, "RPBE": 2.25}, "in_rev-vdW-DF2": {"copies_by_their_bonds": {"C to 4 Mo; N to 4 Mo": 6, "C to 1 Mo": 4, "C to 4 Mo; N to 3 Mo": 1, "C to 2 Mo; N to 2 Mo": 1, "C to 3 Mo; N to 1 Mo": 1, "C to 2 Mo; N to 3 Mo": 1}, "bonds_to_the_slab_Å": {"C–Mo": "1.98 to 2.61", "N–Mo": "2.06 to 2.57"}, "to_the_nearest_other_copy_Å": "2.44 to 2.98", "mean_bader_charge_e": -1.07, "work_function_eV": 7.89, "largest_move_of_a_slab_atom_Å": 0.81, "the_last_copy_is_bonded": "C to 1 Mo", "the_last_copy's_wavenumbers_cm-1": "58 75 250 321 398 2101", "structure_Å": "C 2.95 7.01 0.51; N 1.77 6.36 0.49; C -1.22 5.47 0.46; N -1.35 4.14 0.49; C 8.29 5.70 1.33; N 7.97 4.53 1.44; C -0.49 8.52 0.54; N -1.61 9.28 0.65; C 3.89 1.72 2.69; N 3.72 2.03 3.81; C 2.99 4.41 1.43; N 3.88 4.95 2.05; C 5.25 2.85 0.17; N 5.60 4.16 0.14; C 6.01 7.84 0.60; N 7.31 8.26 0.58; C 7.37 1.53 1.28; N 6.51 0.61 1.36; C 9.84 1.05 0.59; N 9.37 -0.22 0.55; C 2.04 1.29 0.58; N 1.12 2.26 0.58; C 1.77 8.48 2.53; N 1.98 8.11 3.63; C 0.05 0.00 2.53; N 0.06 0.01 3.71; C 0.55 4.47 2.59; N 0.06 4.52 3.65"}}, {"copies": 18, "per_nm²": 15.0, "mean_of_all_copies_eV": {"rev-vdW-DF2": 1.9, "r²SCAN+rVV10": 2.18, "optB88-vdW": 1.82, "RPBE": 2.61}, "in_rev-vdW-DF2": {"copies_by_their_bonds": {"C to 4 Mo; N to 4 Mo": 6, "C to 1 Mo": 4, "C to 2 Mo; N to 2 Mo": 3, "C to 1 Mo; N to 1 Mo": 3, "C to 3 Mo; N to 3 Mo": 1, "C to 3 Mo; N to 4 Mo": 1}, "bonds_to_the_slab_Å": {"C–Mo": "1.96 to 2.64", "N–Mo": "2.02 to 2.56"}, "to_the_nearest_other_copy_Å": "2.37 to 2.74", "copies_under_a_slab_atom": 1, "mean_bader_charge_e": -0.99, "work_function_eV": 7.76, "largest_move_of_a_slab_atom_Å": 1.56, "the_last_copy_is_bonded": "C to 1 Mo", "the_last_copy's_wavenumbers_cm-1": "60 91 255 322 374 2098", "structure_Å": "C 5.06 7.96 2.33; N 5.26 9.14 2.25; C 1.00 6.74 1.12; N -0.19 6.33 1.40; C 9.31 -0.03 0.48; N 9.58 1.29 0.58; C 2.39 5.01 1.96; N 3.48 5.34 2.30; C 7.04 1.63 1.36; N 5.91 1.21 1.46; C -1.66 8.25 2.84; N -1.34 8.94 3.73; C -1.22 8.61 0.29; N 0.03 9.09 0.16; C 3.60 7.12 0.18; N 4.10 5.96 -0.38; C 8.56 3.33 2.67; N 8.74 3.56 3.81; C 0.16 3.22 2.46; N -0.15 2.15 2.86; C 7.84 7.59 0.18; N 6.53 7.20 0.26; C -1.42 4.14 0.52; N -2.43 5.02 0.57; C 1.81 0.22 1.57; N 3.03 0.27 1.47; C 6.94 6.16 2.63; N 8.09 6.44 2.55; C 0.98 2.20 0.38; N 2.24 2.67 0.35; C 3.87 2.43 2.71; N 3.67 2.69 3.83; C 5.20 3.59 0.48; N 6.42 4.11 0.56; C 2.07 8.93 2.48; N 2.13 9.24 3.61"}}, {"copies": 19, "per_nm²": 15.8, "mean_of_all_copies_eV": {"rev-vdW-DF2": 2.02, "r²SCAN+rVV10": 2.31, "optB88-vdW": 1.93, "RPBE": 2.72}, "in_rev-vdW-DF2": {"copies_by_their_bonds": {"C to 4 Mo; N to 4 Mo": 6, "C to 1 Mo": 5, "C to 2 Mo; N to 2 Mo": 3, "C to 1 Mo; N to 1 Mo": 2, "C to 3 Mo; N to 3 Mo": 1, "C to 2 Mo; N to 1 Mo": 1, "C to 3 Mo; N to 4 Mo": 1}, "bonds_to_the_slab_Å": {"C–Mo": "1.98 to 2.69", "N–Mo": "2.05 to 2.62"}, "to_the_nearest_other_copy_Å": "2.29 to 2.70", "mean_bader_charge_e": -0.94, "work_function_eV": 8.14, "largest_move_of_a_slab_atom_Å": 1.76, "the_last_copy_is_bonded": "C to 1 Mo", "the_last_copy's_wavenumbers_cm-1": "56 92 253 329 375 2097", "structure_Å": "C 5.21 7.62 2.33; N 5.39 8.77 2.11; C 0.99 6.80 1.10; N -0.20 6.38 1.33; C 9.42 -0.07 0.52; N 9.61 1.27 0.56; C 7.08 1.58 1.33; N 5.97 1.13 1.45; C 2.46 5.11 1.57; N 3.36 5.57 2.21; C 11.15 0.97 3.25; N 10.78 1.15 4.34; C -1.21 8.66 0.29; N 0.05 9.10 0.14; C 3.61 7.14 0.04; N 4.10 5.99 -0.46; C 8.56 3.27 2.64; N 8.62 3.51 3.79; C -1.65 8.25 2.77; N -1.31 8.94 3.65; C 0.46 4.08 2.66; N 0.44 3.88 3.81; C 7.71 7.55 0.26; N 6.46 7.04 0.26; C -1.44 4.16 0.53; N -2.46 5.02 0.54; C 1.84 0.18 1.69; N 3.04 0.32 1.58; C 0.97 2.16 0.57; N 2.25 2.53 0.40; C 4.54 2.96 2.51; N 5.04 3.90 3.02; C 7.11 5.95 2.70; N 8.20 6.38 2.60; C 5.20 3.62 0.43; N 6.47 4.08 0.59; C 2.16 8.86 2.47; N 2.22 9.10 3.62"}}, {"copies": 20, "per_nm²": 16.6, "mean_of_all_copies_eV": {"rev-vdW-DF2": 2.2, "r²SCAN+rVV10": 2.49, "optB88-vdW": 2.11, "RPBE": 2.89}, "in_rev-vdW-DF2": {"copies_by_their_bonds": {"C to 1 Mo": 5, "C to 4 Mo; N to 4 Mo": 4, "C to 2 Mo; N to 2 Mo": 4, "C to 2 Mo; N to 1 Mo": 2, "C to 5 Mo; N to 4 Mo": 1, "N to 1 Mo": 1, "C to 1 Mo; N to 1 Mo": 1, "C to 3 Mo; N to 3 Mo": 1, "C to 4 Mo; N to 3 Mo": 1}, "bonds_to_the_slab_Å": {"C–Mo": "1.96 to 2.64", "N–Mo": "1.99 to 2.42"}, "to_the_nearest_other_copy_Å": "2.38 to 2.73", "copies_under_a_slab_atom": 1, "mean_bader_charge_e": -0.89, "work_function_eV": 8.53, "largest_move_of_a_slab_atom_Å": 1.54, "the_last_copy_is_bonded": "C to 4 Mo; N to 3 Mo", "the_last_copy's_wavenumbers_cm-1": "306 365 465 500 544 1392", "structure_Å": "C 8.32 2.06 2.37; N 8.31 1.78 3.50; C -0.30 0.75 2.90; N -0.43 1.24 3.96; C 8.68 -0.17 0.38; N 9.95 0.26 0.33; C 7.37 4.26 1.38; N 6.45 5.01 1.40; C 1.34 1.34 0.29; N 1.98 2.55 0.38; C -3.71 5.77 4.01; N -3.45 6.41 3.03; C -1.12 7.60 2.41; N 0.04 7.72 2.56; C 6.32 2.43 0.24; N 5.03 2.65 0.35; C 2.63 8.68 3.03; N 3.07 8.78 4.12; C -0.46 10.71 1.91; N 0.64 10.25 2.04; C 5.19 8.33 2.05; N 5.09 7.23 2.49; C 3.26 1.90 2.81; N 2.90 2.42 3.80; C 2.68 4.55 1.60; N 3.85 4.79 1.70; C 1.74 6.49 0.53; N 3.02 7.00 0.50; C -1.68 9.20 0.47; N -0.37 8.82 0.13; C -4.27 9.61 2.45; N -3.32 9.17 3.00; C 7.11 8.45 0.41; N 6.84 7.12 0.36; C 0.57 5.00 2.72; N 0.38 5.14 3.87; C 10.14 3.09 1.23; N 11.33 3.06 1.47; C -2.01 6.13 0.42; N -0.91 5.44 0.38"}}, {"copies": 21, "per_nm²": 17.5, "mean_of_all_copies_eV": {"rev-vdW-DF2": 2.29, "r²SCAN+rVV10": 2.6, "optB88-vdW": 2.2, "RPBE": 2.98}, "in_rev-vdW-DF2": {"copies_by_their_bonds": {"C to 1 Mo": 7, "C to 4 Mo; N to 4 Mo": 6, "C to 1 Mo; N to 1 Mo": 4, "C to 2 Mo; N to 2 Mo": 3, "C to 4 Mo; N to 3 Mo": 1}, "bonds_to_the_slab_Å": {"C–Mo": "1.95 to 2.47", "N–Mo": "2.01 to 2.40"}, "to_the_nearest_other_copy_Å": "2.24 to 2.55", "copies_under_a_slab_atom": 1, "mean_bader_charge_e": -0.86, "work_function_eV": 8.76, "largest_move_of_a_slab_atom_Å": 1.45, "the_last_copy_is_bonded": "C to 1 Mo; N to 1 Mo", "the_last_copy's_wavenumbers_cm-1": "219 341 360 393 449 1955", "structure_Å": "C 5.29 4.32 2.76; N 5.49 3.36 3.40; C 3.49 0.81 2.68; N 3.23 0.72 3.82; C -3.23 5.58 2.44; N -3.34 4.47 2.82; C 8.18 1.80 3.16; N 8.00 1.23 4.17; C 0.58 8.40 2.79; N -0.09 8.18 3.72; C 0.38 3.82 2.72; N 0.32 3.84 3.89; C -0.88 -0.99 2.80; N -1.38 -1.19 3.84; C 2.29 7.03 0.08; N 3.37 6.18 0.09; C 0.75 1.98 0.37; N 1.69 1.03 0.45; C 5.85 7.93 0.48; N 6.74 6.89 0.57; C 5.59 4.20 0.34; N 6.64 3.34 0.35; C -1.66 9.10 0.45; N -0.36 8.70 0.35; C -2.53 4.95 0.28; N -1.63 3.96 0.56; C 9.04 1.08 0.33; N 9.36 -0.25 0.59; C 2.35 3.72 1.27; N 3.35 3.02 1.38; C -4.43 9.13 2.05; N -3.57 8.37 2.32; C 6.04 6.48 3.17; N 6.61 6.77 4.16; C 5.67 0.97 1.40; N 6.76 0.47 1.59; C -0.99 6.52 1.46; N 0.07 5.93 1.43; C -1.53 2.02 2.36; N -0.62 1.28 2.42; C 2.79 7.61 2.32; N 3.40 6.63 2.59"}}], "denser_layers": "The search stopped once further copies bound over 3.5 eV more weakly than a lone one on PET-MAD. Beyond 18 in the cell further copies bind over 3.5 eV more weakly than a lone one in rev-vdW-DF2, so those rows are forced packings. A real layer may saturate well before that, or take up more by rebuilding the face further.", "unevenness": "In rev-vdW-DF2 these counts lie above patches of a thinner and a denser layer: 20 (0.71 eV a cell). Either the copies gather into islands, or the denser layer rebuilds the face, or the cell or the search missed a lower arrangement.", "lower_structures": ["In rev-vdW-DF2, with 20 in the cell, a start in which one of the slab's atoms left its site ended 1.19 eV a cell lower, so that layer is at best metastable."], "whether_the_methods_agree_on_further_copies": {"margin_eV": 0.05, "on_each_member's_sign": {"agree": 5, "disagree": 0}, "on_each_pair's_order": {"agree": 10, "disagree": 0}}, "doubts": ["Some of these results are doubtful; see the notes after them."], "notes_on_the_results": {"doubts": ["With 14, 18, 19, 20, 21 in the cell, atoms of the slab move by up to 1.8 Å, which the listed structures don't show. So those energies include a lifting of atoms or a rebuilding of the face, which wasn't searched for itself. They can lie several eV a cell above the lowest, so no further copy's energy is listed between such a row and the next."]}, "run_times": ["a search for a fragment's layers with the learned potential PET-MAD (126 atoms): 4,414 s on 16 vCPUs (AMD EPYC).", "anneals by molecular dynamics, and relaxations with a learned potential, and not DFT, 10 runs (86 to 126 atoms): 80 to 198 s each on one shared H100.", "relaxations with a learned potential, and not DFT, 10 runs (86 to 126 atoms): 1 to 3 s each on one shared H100.", "rev-vdW-DF2 relaxation of a slab in our DFT code, 41 runs (84 to 126 atoms): 56 to 1,093 s each on 16 vCPUs (AMD EPYC, Intel Xeon).", "rev-vdW-DF2 single point on a slab in our DFT code, with a search for lower electronic states, 12 runs (84 to 126 atoms): 73 to 2,122 s each on 16 vCPUs (AMD EPYC, Intel Xeon).", "r²SCAN+rVV10 single point on a slab in our DFT code, with a search for lower electronic states, 11 runs (84 to 126 atoms): 220 to 1,035 s each on 16 vCPUs (AMD EPYC, Intel Xeon).", "optB88-vdW single point on a slab in our DFT code, with a search for lower electronic states, 11 runs (84 to 126 atoms): 70 to 178 s each on 16 vCPUs (AMD EPYC, Intel Xeon).", "RPBE single point on a slab in our DFT code, with a search for lower electronic states, 11 runs (84 to 126 atoms): 66 to 364 s each on 16 vCPUs (AMD EPYC, Intel Xeon).", "rev-vdW-DF2 force constants of an adsorbate by finite differences in our DFT code, 10 runs (86 to 126 atoms): 243 to 680 s each on 16 vCPUs (AMD EPYC, Intel Xeon)."]}